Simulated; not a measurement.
{"film": "amorphous Ga–Zn oxide (Ga:Zn = 1:5)", "defect": "one added H", "method": "Plane-wave PAW DFT in VASP 6.6.1, with the potentials In_d, Ga_d_GW, Zn, O and H, at 450 eV, in a periodic amorphous cell of about 72 metal atoms, made self-consistent at the one k-point (¼, ¼, ¼). Each run begins with a rough one in PBEsol, which in a charged cell gives a BRMIX warning, as it starts from neutral atoms. Every run is a single point at a structure that r²SCAN relaxed in our DFT code, in a cell that a learned potential had quenched. A defect's structure is a minimum from a search about one site. It needn't be the lowest there, nor its charge the stable one. The cell has one defect for about 100 O, and a uniform background cancels any charge. Its O are matched to the perfect film's by the least movement, which also names any vacant site, and a distance from the defect is from the nearest of that site and its H. r²SCAN and LAK are meta-GGAs, and HSE06 is a screened hybrid. A shift is a core electron's binding energy, as XPS sees it, less its element's mean in the perfect cell. An initial-state shift has no hole, and is that of the depth of r²SCAN's 1s level, for the metals too. A shift with the hole comes from the cost in total energy of taking an electron from one atom's O 1s, In 3d, Ga 2p or Zn 2p shell and out of the cell, while the valence electrons relax, without spin, and the atoms and the other core electrons are held. That cost less the 1s level's depth is set against its mean over eight O, or two atoms of that metal, drawn at random from the perfect cell, and the difference is added to the initial-state shift. A defect's cell is aligned with the perfect one on the levels of the half of the atoms that lie furthest from the defect. The atoms described are any hydroxyl's O, the nearest metal to any H on metal and, where electrons are trapped, the nearby metal or pair of metals whose spheres gain most s electrons in r²SCAN. Beside an H, those must also match the metals that hold the electrons in our DFT code. If that leaves no O or no metal, the most changed one is added, which is that within 4 Å whose 1s level the defect moves most, up or down. In, Ga and Zn count as bonded to O within 2.65, 2.35 and 2.5 Å, and to H within 2.45, 2.2 and 2.25, and H to O within 1.3.", "film's_making": "The film is modelled by 7 cubic, periodic and stoichiometric cells of 150 atoms, with no surface and no hydrogen of their own. A learned potential cooled each from a melt, at 30 K/ps from 1,900 to 700 K, at no pressure. Most compositions were cooled more slowly, but those like this one then tend to crystallise. 1 more of this film's cells was dropped for beginning to crystallise. r²SCAN relaxed the cells to zero pressure, though a cube keeps a shear stress of about 1 GPa, and aged them: it put a vacancy (neutral, and +2) or a proton at each O, or a hydride beside each metal atom, relaxed, undid that and relaxed again, and kept any form that was over 0.04 eV lower with no O–O or metal–metal bond. A wider search can still find lower ones. A sputtered or ALD film isn't made so, and its structure may differ.", "known_errors": "An initial-state shift can have the wrong sign beside a defect: in our first 450 or so defects, r²SCAN's hole added 0.4 to 1.0 eV at a hydroxyl, and took 0.3 to 1.0 eV from a metal with trapped electrons, 0.2 ± 0.1 from a hydride's metal and 0.1 ± 0.2 from an O beside a vacancy. Beside a charged defect that was alone, with no free carriers, the shifts would be roughly 0.2 eV higher for each positive charge and lower for each negative one, which can be 100% of them, and that isn't added. The few drawn atoms leave the zero of the shifts with a hole unsure by about 0.04 eV, or 8% of a shift of 0.5 eV. In five defects' cells, a cutoff of 600 eV or four k-points moved r²SCAN's shifts by at most 0.01 eV, or 2% of their mean size. Between gases, such shifts were within about 5% of those of PySCF with all electrons, though each metal had only two or three gases. No larger cell was tried, and no second code has repeated a film.", "lab_check": "Against hydroxyls' measured O 1s shifts in eight crystalline hydroxides and oxyhydroxides, r²SCAN's were 14% (0.16 eV) off on average, mostly too small, which passes our bar of 25%. LAK's and HSE06's were 12% off. In amorphous InGaZnO₄, ZnGa₂O₄ and ZnAl₂O₄, seven separations of O 1s from a metal's line, less the same in that metal's own oxide, were 92% (0.23 eV) off in r²SCAN, which misses that bar, though the sources themselves scatter by 0.1 to 0.3 eV. The shifts of metal–metal bonds in GaSe and InSe had the right sign and were 33% too small, but are too few for a test. No shift at a vacancy or a hydride was checked.", "series": "XPS shifts: added H atoms in amorphous Ga–Zn oxide (Ga:Zn = 1:5)", "cell": {"name": "cell 6, site 72, from a search of the whole cell", "atoms_with_no_defect": "Ga12 Zn60 O78", "side_Å": 12.24, "film's_density_g/cm³": 5.27}, "charge": "−1", "hydrogen_is": "a hydroxyl", "atoms_within_4_Å_of_the_defect_or_described_below,_by_their_numbers_in_this_cell,_xyz_in_Å": "H 150: 0.00 0.00 0.00; O 145: -0.17 0.98 0.04; O 131: -0.22 -1.74 -0.29; Zn 48: -1.32 1.15 -1.73; Zn 23: -1.43 1.31 1.54; Zn 31: 1.73 2.18 0.09; Zn 22: -2.09 -1.85 -0.88; Ga 6: -0.20 -2.75 1.25; Zn 55: 1.21 -2.61 -1.39; O 121: -2.78 -0.14 -1.59; O 86: 0.11 1.00 -3.10; O 148: 1.09 -2.09 2.36; O 96: -1.77 -0.01 3.00; O 107: 3.27 1.10 -0.63; O 72: 3.19 -1.38 0.57; Zn 34: -0.02 -0.85 3.48; O 98: 2.36 -1.39 -2.42; Zn 19: 1.09 2.17 2.78; Ga 8: 3.49 -0.67 -1.08; Zn 68: 2.88 -0.49 2.29; O 142: 1.46 0.38 3.40; O 143: -1.21 3.22 -1.63; O 77: -3.28 1.72 1.08; O 122: -3.45 -1.80 0.64; Zn 44: 2.05 4.15 1.62", "about_this_form": ["Unlike most, this form came from a search of the whole cell, and its H lies within 3.5 Å of the site.", "Its H is bonded as at charge +1, and metals nearby trap the two further electrons. Except in Ga-rich films with no In, such forms nearly always lie over their site's form at +1 in HSE06, even with the Fermi level at the conduction edge.", "The film doesn't go back once this defect is undone, so its changes include a lasting rearrangement."], "atoms": [{"line": "O 1s of atom 145", "is": "a hydroxyl's O", "neighbours_(and_how_many_O_each_metal_has)": "Zn at 1.98 Å (4 O), Zn at 2.12 Å (4 O), Zn at 2.25 Å (3 O); H at 0.994 Å", "from_the_defect_Å": 0.99, "in_the_perfect_film": "Zn at 1.89 Å (4 O), Zn at 1.91 Å (4 O), Zn at 1.92 Å (4 O)", "moved_from_there_Å": 0.41, "initial-state_shift_in_r²SCAN_eV": 1.14, "of_which_the_change_from_the_perfect_film_eV": 1.55, "shift_with_the_hole_eV": {"r²SCAN": 1.63, "LAK": 1.76, "HSE06": 1.67}}, {"line": "Zn 2p of atom 31", "is": "a metal with a share of the trapped electrons", "neighbours": "O at 2.01, 2.08 and 2.25 Å; nearest metal Zn at 2.52 Å", "from_the_defect_Å": 2.78, "in_the_perfect_film": "O at 1.92, 1.96, 2.00 and 2.08 Å; nearest metal Zn at 2.99 Å", "moved_from_there_Å": 0.19, "s_electrons_gained_in_r²SCAN": 0.07, "initial-state_shift_in_r²SCAN_eV": 1.15, "of_which_the_change_from_the_perfect_film_eV": 1.32, "shift_with_the_hole_eV": {"r²SCAN": 0.62, "LAK": 0.64, "HSE06": 0.61}}, {"line": "Zn 2p of atom 44", "is": "a metal with a share of the trapped electrons", "neighbours": "O at 1.91, 1.97 and 2.25 Å; nearest metal Zn at 2.49 Å", "from_the_defect_Å": 4.9, "in_the_perfect_film": "O at 1.87, 1.88, 2.01 and 2.14 Å; nearest metal Zn at 2.76 Å", "moved_from_there_Å": 0.6, "s_electrons_gained_in_r²SCAN": 0.06, "initial-state_shift_in_r²SCAN_eV": 0.99, "of_which_the_change_from_the_perfect_film_eV": 0.95, "shift_with_the_hole_eV": {"r²SCAN": 0.24, "LAK": 0.2, "HSE06": 0.17}}], "other_atoms_within_4_Å": {"columns": "the atom (and its neighbours), its distance from the defect in Å, its initial-state shift in r²SCAN, and the change in that from the perfect film, in eV", "rows": ["O 131 (GaZn2) 1.78 0.29 0.49", "Zn 48 (4 O) 2.46 0.45 0.40", "Zn 23 (4 O) 2.47 0.43 0.46", "Zn 22 (4 O) 2.93 0.09 0.21", "Ga 6 (4 O) 3.02 0.12 0.20", "Zn 55 (4 O) 3.19 -0.17 0.22", "O 121 (Zn4) 3.20 0.53 0.16", "O 86 (Zn4) 3.26 0.22 0.11", "O 148 (GaZn3) 3.34 -0.18 -0.09", "O 96 (GaZn3) 3.49 0.45 0.13", "O 107 (GaZn3) 3.50 0.24 0.10", "O 72 (Ga2Zn) 3.52 -0.12 0.06", "Zn 34 (4 O) 3.58 -0.05 0.10", "O 98 (GaZn3) 3.66 0.58 0.10", "Zn 19 (3 O, was 4 O) 3.70 0.88 0.97", "Ga 8 (4 O) 3.71 -0.08 0.14", "Zn 68 (5 O, was 4 O) 3.71 -0.20 -0.23", "O 142 (Zn4) 3.72 0.09 0.11", "O 143 (GaZn3) 3.80 0.75 0.34", "O 77 (Zn4) 3.86 0.39 0.13", "O 122 (GaZn3) 3.94 0.20 0.07"]}, "initial-state_shifts_in_r²SCAN_of_the_cell's_77_O_other_than_a_hydroxyl's": {"mean_change_from_the_perfect_film_of_the_12_within_4_Å_eV": 0.14, "greatest_eV": {"here": 0.75, "at_the_same_sites_in_the_perfect_film": 0.97}, "number_over_+0.8_eV": {"here": 0, "at_the_same_sites_in_the_perfect_film": 1}}, "rough_addition_to_the_shifts_beside_the_defect_if_it_were_alone,_with_no_background_or_free_carriers,_as_a_point_charge_in_the_film's_calculated_static_permittivity_eV": -0.25, "mean_seconds_for_one_hole_on_16_vCPUs,_with_the_last_two_starting_from_r²SCAN's_orbitals": {"the start in PBEsol": 168, "r²SCAN": 209, "LAK": 341, "HSE06": 1912}, "run_times": ["r²SCAN ground state, with core levels and field gradients, in VASP, 2 runs (150 to 151 atoms): 319 to 452 s each on 16 vCPUs (AMD EPYC, Intel Xeon).", "single points with a core hole in r²SCAN, then LAK, then HSE06, in VASP, 3 runs (151 atoms): 2,351 to 3,010 s each on 16 vCPUs (AMD EPYC, Intel Xeon).", "LAK ground state, with core levels and field gradients, in VASP (151 atoms): 450 s on 16 vCPUs (AMD EPYC).", "HSE06 ground state, with core levels and field gradients, in VASP (151 atoms): 2,549 s on 16 vCPUs (Intel Xeon)."]}